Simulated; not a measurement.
{"formula": "Pb2YPaS6", "space_group": "R3", "property": "spin–orbit splittings at the band edges", "method": {"name": "r²SCAN with spin–orbit coupling", "program": "dft", "known_error": "In our tests on 11 semiconductors with no atom heavier than tellurium, r²SCAN's split-off energies were typically 5% under the measured ones (in Carrier and Wei, arXiv:cond-mat/0403409), while its gaps are usually too narrow, and its spin splittings have had only one test against measurement (Sakano et al., arXiv:1205.3005)."}, "notes": ["The bands, and so the gap, were made self-consistent with spin–orbit coupling, with no atom moved.", "Coordinates of k are in the reciprocal axes of the conventional cell.", "The remaining notes are on the crystal's structure and ground state.", "Few compounds of Pa have been made, so a missing competing phase is likelier than usual.", "Without spin–orbit coupling, the gap in r²SCAN+rVV10 of a compound of Pb, Bi or Po can be far wider than the real one, as it is in PbTe and Bi₂Te₃.", "With spin–orbit coupling a gap in r²SCAN+rVV10 is usually too narrow, so it needn't be nearer the real one than the gap without."], "values": {"r²SCAN_gap_without_the_coupling_eV": 1.83, "r²SCAN_gap_with_the_coupling_eV": 1.58, "valence_top_at": "near k = (0.08, 0.11, 0.01)", "conduction_bottom_at": "near k = (0.36, −0.08, 1.4)", "valence_spin_splitting_meV": 30, "conduction_spin_splitting_meV": 84}, "structure": {"cell": {"a": 7.17, "c": 18.088}, "sites": [["Pb", "3a", 0, 0, 0], ["Pb", "3a", 0, 0, 0.4972], ["Y", "3a", 0, 0, 0.2089], ["Pa", "3a", 0, 0, 0.7064], ["S", "9b", 0.0661, 0.3417, 0.7811], ["S", "9b", 0.0675, 0.7112, 0.2821]], "relaxed_in": "r²SCAN+rVV10", "starting_structure": "a calculated one from the Alexandria database"}, "ground_state": {"method": "r²SCAN+rVV10", "program": "dft", "energy_above_hull_meV_per_atom": 28, "magnetic_order": "none"}, "notes_on_the_results": {"notes": ["Without the coupling, the conduction edge at the zone-boundary point k = (0, 0, 1.5) has three levels within 192 meV. With it, the second pair of levels there lies 282 meV higher than the first, and the third 338 meV higher. The closest fit to one threefold level has a split-off energy of 250 meV. That doesn't count as a value, since they may be unrelated f levels of Pa.", "Without the coupling, the valence edge isn't a threefold level that lies clear of the other bands, so it gets no split-off energy.", "Spins at the valence edge: the band's two branches lie 30 meV apart. The edge lies 0.171 Å⁻¹ from Γ, where time reversal makes them meet, and 31 meV higher than the band there. That is more than the splitting, so the edge has been moved by something else, and no linear coefficient describes it. Close to Γ the band's branches part by 2αk, with α of 0.17 eV Å across [0 0 1] and 0.06 along it, which doesn't count as the edge's.", "Spins at the conduction edge: the band's two branches lie 84 meV apart. The edge is a valley away from the k-points at which time reversal makes them meet, so it has no linear coefficient. Of such points the band comes nearest to the edge at the zone-boundary point k = (0.5, 0, 0.5), 32 meV higher, near which its branches part by 2αk, with α of 0.25 eV Å along [3 −2 −3], 0.16 roughly along [3 1 1], and next to nothing at right angles to both."]}, "run_times": {"this_property": ["r²SCAN single point, 2 runs (10 atoms): 18 s (50 k-points) and 26 s (162 k-points) on 4 vCPUs (Intel Xeon).", "r²SCAN single point with band energies, 3 runs (10 atoms, 50 k-points): from 28 s (bands at 30 k-points) to 40 s (bands at 50 k-points) on 4 vCPUs (Intel Xeon), summing to 1.7 min.", "r²SCAN+SOC single point with band energies (10 atoms, 50 k-points, with a search for the band edges over many further k-points): 49 s on 16 vCPUs (Intel Xeon).", "Together these used 23 vCPU-minutes."]}}